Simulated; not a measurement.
{"formula": "BaHf15O31", "space_group": "P1", "property": "spin–orbit splittings at the band edges", "method": {"name": "r²SCAN with spin–orbit coupling", "program": "dft", "known_error": "In our tests on 11 semiconductors with no atom heavier than tellurium, r²SCAN's split-off energies were typically 5% under the measured ones (in Carrier and Wei, arXiv:cond-mat/0403409), while its gaps are usually too narrow, and its spin splittings have had only one test against measurement (Sakano et al., arXiv:1205.3005)."}, "notes": ["The bands, and so the gap, were made self-consistent with spin–orbit coupling, with no atom moved.", "But for a few atoms, the crystal's cell is nearly 4 copies of a smaller one. The smaller cell's bands and phonon branches are folded into this one's zone, so a gap may be direct, or a state or mode lie at Γ, only by that folding.", "Coordinates of k are in the reciprocal axes of the conventional cell.", "The remaining notes are on the crystal's structure and ground state.", "The gap in r²SCAN is typically 20 to 30% too narrow, by our tests."], "structure": {"cell": {"a": 7.297, "b": 7.294, "c": 10.244, "alpha": 89.67, "beta": 89.97, "gamma": 86.94}, "sites": [["Ba", "1a", -0.0035, 0.0024, -0.0018], ["Hf", "1a", 0.1939, 0.2904, 0.731], ["Hf", "1a", 0.1944, 0.3009, 0.2361], ["Hf", "1a", 0.2117, 0.772, 0.7283], ["Hf", "1a", 0.2286, 0.7744, 0.2589], ["Hf", "1a", 0.4672, 0.5878, 0.9839], ["Hf", "1a", 0.4864, 0.5786, 0.4919], ["Hf", "1a", 0.4953, 0.0716, 0.9864], ["Hf", "1a", 0.5003, 0.0709, 0.4863], ["Hf", "1a", 0.6907, 0.8021, 0.7413], ["Hf", "1a", 0.6955, 0.7987, 0.2404], ["Hf", "1a", 0.713, 0.2826, 0.2365], ["Hf", "1a", 0.7134, 0.2757, 0.7396], ["Hf", "1a", 0.9802, 0.5244, 0.9791], ["Hf", "1a", 0.9799, 0.0814, 0.4878], ["Hf", "1a", 0.9933, 0.5588, 0.486], ["O", "1a", 0.0732, 0.8232, 0.5426], ["O", "1a", 0.1253, 0.033, 0.2941], ["O", "1a", 0.134, 0.028, 0.7658], ["O", "1a", 0.1963, 0.5688, 0.1113], ["O", "1a", 0.2298, 0.5248, 0.6113], ["O", "1a", 0.2413, 0.5397, 0.8663], ["O", "1a", 0.2457, 0.1573, 0.542], ["O", "1a", 0.2553, 0.5389, 0.3664], ["O", "1a", 0.2662, 0.1784, 0.0636], ["O", "1a", 0.4282, 0.8127, 0.1155], ["O", "1a", 0.4437, 0.837, 0.8658], ["O", "1a", 0.4432, 0.2248, 0.8082], ["O", "1a", 0.4474, 0.2199, 0.3125], ["O", "1a", 0.4468, 0.8139, 0.6144], ["O", "1a", 0.4606, 0.8357, 0.3682], ["O", "1a", 0.5654, 0.3301, 0.5621], ["O", "1a", 0.5693, 0.3514, 0.0596], ["O", "1a", 0.6297, 0.5363, 0.3116], ["O", "1a", 0.632, 0.5362, 0.8134], ["O", "1a", 0.6945, 0.0351, 0.1261], ["O", "1a", 0.7256, 0.0402, 0.8564], ["O", "1a", 0.7368, 0.0269, 0.6121], ["O", "1a", 0.748, 0.6497, 0.56], ["O", "1a", 0.7521, 0.0458, 0.3649], ["O", "1a", 0.7618, 0.678, 0.0558], ["O", "1a", 0.9379, 0.3265, 0.1186], ["O", "1a", 0.9389, 0.3179, 0.6084], ["O", "1a", 0.9476, 0.7213, 0.8133], ["O", "1a", 0.9507, 0.718, 0.303], ["O", "1a", 0.9569, 0.3225, 0.8525], ["O", "1a", 0.9612, 0.3329, 0.363]], "relaxed_in": "r²SCAN", "starting_structure": "a calculated one from the Open Quantum Materials Database"}, "values": {"r²SCAN_gap_without_the_coupling_eV": 4.56, "r²SCAN_gap_with_the_coupling_eV": 4.53, "valence_top_at": "Γ", "conduction_bottom_at": "near k = (0.38, 0.19, −0.25)", "valence_spin_splitting_meV": 0, "valence_spin_splitting_coefficient_α_eV_Å": "under 0.05", "conduction_spin_splitting_meV": 37}, "ground_state": {"method": "r²SCAN", "program": "dft", "energy_above_hull_meV_per_atom": 84, "magnetic_order": "none"}, "notes_on_the_results": {"notes": ["Without the coupling, neither edge is a threefold level that lies clear of the other bands, so no split-off energy is given.", "Spins at the valence edge: the band's two branches lie within 1 meV of each other. Near Γ they have no splitting that is linear in k, or one with a coefficient under 0.05 eV Å. The fit gives about 0.044, which is too small to be resolved here.", "Spins at the conduction edge: the band's two branches lie 37 meV apart, with their spins roughly along [1 3 −1]. The edge is a valley away from the k-points at which time reversal makes them meet, so it has no linear coefficient. Of such points the band comes nearest to the edge at the zone-boundary point k = (0.5, 0, 0), 23 meV higher, near which its branches part by 2αk, with α of 0.08 eV Å roughly along [1 −3 1] and next to nothing across it."]}, "run_times": {"this_property": ["r²SCAN+SOC single point with band energies (47 atoms, 24 k-points, with a search for the band edges over many further k-points): 20 min on 16 vCPUs (Intel Xeon)."]}}